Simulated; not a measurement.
{"title": "H• breaking the Ge–Ge back bond of (*Ge)₂(*SiCl)GeCl, on Si₀.₅Ge₀.₅(100)-(2×1), with one Cl on each dimer atom, at site 3", "sort": "a radical's attack on a back bond", "process": "chemical etching, by neutral molecules or atoms in a vacuum, with no ions, light or solvent", "equation": "(*Ge)₂(*SiCl)GeCl + H(g) → (*Ge)(*SiCl)GeHCl + *Ge•", "notation": "A star marks an atom that is bound to the rest of the solid, a dot a dangling bond, and (g) one molecule or atom in the gas.", "surface": "Si₀.₅Ge₀.₅(100)-(2×1), with one Cl on each dimer atom.", "molecules": ["H, hydrogen atom"], "series": [{"series": "A radical breaks one of a surface atom's bonds (the surface: Si₀.₅Ge₀.₅(100)-(2×1), with one Cl on each dimer atom; the site: 3; the bond: to *Ge (a back bond); the atom's end groups: Cl; the atom's bonds to the solid: 3; the atom that the radical attacks: the reacting one)", "what_changes": "the etchant", "here": "H"}, {"series": "A radical breaks one of a surface atom's bonds (the etchant: H; the surface: Si₀.₅Ge₀.₅(100)-(2×1), with one Cl on each dimer atom; the site: 3; the atom's end groups: Cl; the atom's bonds to the solid: 3; the atom that the radical attacks: the reacting one; the kind of bond: one to the solid)", "what_changes": "the bond", "here": "to *Ge (a back bond)"}, {"series": "A radical breaks one of a surface atom's bonds (the etchant: H; the atom's end groups: Cl; the atom's bonds to the solid: 3; the atom that the radical attacks: the reacting one; the kind of bond: one to the solid)", "what_changes": "the surface and its site, and where an atom has unlike bonds the one that breaks", "here": "Si₀.₅Ge₀.₅(100)-(2×1), with one Cl on each dimer atom; site 3; (*Ge)₂(*SiCl)GeCl; bond to *Ge (a back bond)"}, {"series": "A radical breaks one of a surface atom's bonds (the etchant: H; the surface: Si₀.₅Ge₀.₅(100)-(2×1), with one Cl on each dimer atom; the site: 3; the atom's end groups at first: Cl; the atom that the radical attacks: the reacting one; the kind of bond: one to the solid; the earlier steps' gas: Cl₂)", "what_changes": "the number of earlier steps on that atom, and where an atom has unlike bonds the one that breaks", "here": "0, (*Ge)₂(*SiCl)GeCl, bond to *Ge (a back bond)"}, {"series": "A radical breaks one of a surface atom's bonds (the etchant: H; the surface: Si₀.₅Ge₀.₅(100)-(2×1), with one X on each dimer atom; the site: atom 52, (*Ge)₂(*SiX)GeX; the bond: to *Ge (a back bond); the atom's end groups: X; the atom's bonds to the solid: 3; the atom that the radical attacks: the reacting one)", "what_changes": "the halogen X", "here": "Cl"}], "method": {"slab": "The slab was cut from the bulk crystal, with 7 atomic layers and an H-capped back. The lowest 2 layers and their H are held. For this record DFT relaxed all but the 32 held atoms of the slab's 80 (Ge₂₈Si₂₈H₁₆Cl₈), in a periodic cell of 11.07 by 11.07 Å at 90° (1.22 nm²) that is 25 Å high. The cell's sides and the held atoms' places were set beforehand, with our DFT code, another plane-wave PAW code.", "dft": "Plane-wave PAW DFT in VASP 6.6.1, with a cutoff of 500 eV, a 2×2 mesh of k-points shifted from Γ by 0.5 and 0.5 of a step, Gaussian smearing of 0.01 eV and a dipole correction. Each gas is one molecule in a box, at the same cutoff. The PAW datasets are VASP's Cl_h, Ge_GW, Ge_d, H_GW and Si, whose projectors are applied in real space on slabs. Of an element's two, the one with the d shell as valence is for its atoms in the bonds that the search named, those that leave, those bound to N, O or F before the step, and a gas's. Structures were converged on r²SCAN+rVV10's own forces, to 0.03 eV/Å unless a doubt says otherwise, by our optimiser, in which a learned potential only chooses the next point. Each energy is then a single point from a fresh start, with its total moment held at a whole number. Where a closed shell on a slab had orbitals that polarise easily, or a narrow gap, a start with opposed moments was tried too, and a triplet if that won, if the gap was narrow or, in r²SCAN+rVV10, if one atom had filled and empty levels close together. A molecule with a small gap was tried at other total moments. Other methods began from r²SCAN+rVV10's moments, and on a slab kept an open shell's total. The lowest state is given, and that search can miss a lower one. The values in HSE06-D3(BJ), rev-vdW-DF2 and RPBE are such single points on r²SCAN+rVV10's structures, and not those methods' own minima or saddles. RPBE has no dispersion term, so can put a state that dispersion binds, as it does a large adsorbed molecule, far too high. Short launches in RPBE start each run, seed its spins, and print the charges of r²SCAN+rVV10's orbitals, which they then hold still. Their energies and forces, of which VASP can warn, aren't used. HSE06's exact exchange is on VASP's coarser grid (PRECFOCK = Fast), which by an estimate puts about 1% of such cases off by 0.02 to 0.05 eV, or over 10% of a small value.", "search": "Paths were searched with the potential PET-MAD (PET-MAD-S 1.6, learned from r²SCAN without spin), with D3(BJ) added. From 2 choices of reacting atoms it relaxed 80 poses with the bonds half made, tried to climb from 5 of them to saddles, and drove the bonds from 10 other starts, and found 5 paths, repeats included. One of the lowest paths was then tried in DFT. A lower path, or another reaction altogether, may exist. Any barrier between the gas and the path's start wasn't searched for in DFT. Beside those counts, a second search from 26 new starts, with another learned potential, offered DFT one further path. Paths that begin after some other reaction were refused. That was so for 4 of the first search's tries, so another reaction may come first. The lowest product was also sought by a second search, from new starts.", "clusters": "A value “on a cluster” is the slab's in HSE06-D3(BJ), plus the named method's less HSE06-D3(BJ)'s on H16ClGe4Si5, which is cut from each structure around the reacting atoms, with H on its 15 cut bonds. A gas is its own cluster. Those runs are PySCF's, all-electron and scalar-relativistic (X2C), with density fitting and no counterpoise correction. The functionals are in x2c-TZVPPall with added diffuse functions, and the VV10 and rVV10 terms are evaluated on densities that were converged without them. Whatever the cluster leaves out, such as most of a molecule's binding by dispersion, stays the hybrid's. As a test of the cut, the change from r²SCAN+rVV10 to HSE06-D3(BJ) in the reaction energy differs by 0.01 eV between cluster and slab, or 1% of that value. In six steps of deposition, ωB97M-V's values on a cluster lay a mean 0.07 eV (6%) from its values on the whole slab in our DFT code, mostly binding more, and 0.19 eV (25%) for one adsorption.", "zero_point_terms": "They are harmonic, from the vibrations of 9 atoms at and around the reacting bonds, with all the others held. DFT's are from central differences of 0.03 Å, which soften the turning of an X–H, so that a free H₂'s or HF's reads up to about 200i cm⁻¹. "}, "known_errors": ["For five abstractions of H from silanes and germane by H or Br atoms in the gas, whose measured activation energies are 0.03 to 0.22 eV, r²SCAN+rVV10 and HSE06-D3(BJ) gave no barrier, and CCSD(T) on r²SCAN+rVV10's paths was 67% too low, so all missed our mark. The highest step of one atom's removal didn't predict the measured activation energies of eight whole etches of Si and SiO₂, and missed our mark. Three of those, all by halogens or their atoms, had a stage for which no path to a stable product was found, and the other five were off by 0.8 eV on average (about 80%). These checks, and any counts of repeated searches, are from calculations in our DFT code, another code. The quickest 26 of 28 steps that were searched afresh in both codes had the same sort of outcome, though in one a search found only a part of the path. Their r²SCAN+rVV10 barriers and other energies differed by a mean 0.018 eV (under 2%), and by at most 0.05 eV but for two reaction energies (0.13 and 0.28 eV), whose searches probably found different products. The other 2 weren't compared.", "In a random 44 steps with a whole barrier, a harder search from another seed moved that by a mean 0.04 eV (3%), and lowered no highest saddle by over 0.05 eV, but in two it found only a barrier 0.3 or 0.5 eV (5 or 48%) higher. Of eight with a partial or stray path, it lowered one by 1.05 eV (75% of those barriers' mean). Of 11 with no barrier, it gave a saddle in one. ", "Energies are electronic ones, extrapolated to no smearing, with no zero-point, thermal or entropy terms and no spin–orbit coupling. They hold for this slab and coverage, and the slab's size wasn't varied for this case."], "doubts": ["Semilocal DFT spreads an unpaired electron too widely, which usually lowers a radical's barriers, and can remove them.", "The alloy is one random arrangement, with each layer half Ge and every dimer Si–Ge, whereas Ge gathers at a real face."], "reacting_bonds": {"mechanism_searched": "The radical binds to the reacting Ge atom, and the bond parts. An attack on the bond's other atom is another step.", "site_and_mechanism": "directly", "bonds_to_form": ["Ge52–H81"], "bonds_to_break": ["Ge52–Ge45"]}, "outcome": "No barrier was found along this path. DFT followed it downhill to the reacted state. It starts 0.06 eV below the reactants apart, with the gas's nearest atom 3.0 Å from one of the surface's.", "values": [{"quantity": "barrier from the path's start to its end", "definition": "No saddle was found, in r²SCAN+rVV10. The other methods didn't test that.", "eV": {"r²SCAN+rVV10": 0.0}}, {"quantity": "reaction energy", "definition": "The energy of the path's end less that of the reactants apart. It's negative where the step releases energy. The product is the minimum in which this path ends, and may not be the lowest.", "eV": {"r²SCAN+rVV10": -0.97, "HSE06-D3(BJ)": -0.88, "rev-vdW-DF2": -1.1, "RPBE": -0.75, "ωB97M-V on a cluster": -0.99}, "agreement": "The slab's 3 methods with dispersion agree on the sign, and span 0.22 eV, or 23% of r²SCAN+rVV10's value. RPBE, without dispersion, has the same sign as r²SCAN+rVV10.", "zero_point_term_to_add_eV": {"r²SCAN+rVV10": 0.19}}, {"quantity": "reaction energy to the lowest product found", "definition": "The same equation's energy, to the lowest product of a separate search over sites and conformers, which a learned potential proposed and DFT relaxed. No path to that product was calculated. This case's series take this value. Its route or site: directly. In it Ge45 is bonded to Si53, Si37 and Si40; Ge52 is bonded to H81, Cl76, Si49 and Ge44; H81 is bonded to Ge52.", "eV": {"r²SCAN+rVV10": -1.02, "HSE06-D3(BJ)": -0.92, "rev-vdW-DF2": -1.17, "RPBE": -0.81}, "agreement": "The slab's 3 methods with dispersion agree on the sign, and span 0.25 eV, or 25% of r²SCAN+rVV10's value. RPBE, without dispersion, has the same sign as r²SCAN+rVV10."}], "states": {"about": "All of these are r²SCAN+rVV10's, unless a key names another method. An atom's number is its place in the cell, and a bonded neighbour is any atom within about 1.3 times the sum of the covalent radii, which at a saddle can be a mere contact. Energies count from the surface before the step, with any arriving gas far away. Stiff vibrations are the harmonic ones above 1300 cm⁻¹, of the atoms around the reacting bonds alone. An atom's moment is that within its Voronoi cell. A slab's gap and edges are those of the whole thin slab at its k-points, surface states and underside included, so they aren't the material's own. Those points omit Γ, so they can overstate even the slab's gap, and serve only to compare states. The dipole is the whole cell's, and is positive where its positive end is on top. Bader's charges are left out where their basins were doubtful, and on a slab with covalent bonds between like atoms, where their signs can mislead. Hirshfeld's are on another scale, and are usually several times smaller. ", "in_order": [{"state": "the surface before the step", "is": "a minimum", "lengths_Å": {"Ge52–Ge45": 2.45}, "bonded_neighbours_Å": {"Ge45": "Si53 2.39, Si37 2.41, Si40 2.43, Ge52 2.45", "Ge52": "Cl76 2.16, Ge44 2.44, Ge45 2.45, Si49 2.47"}, "hirshfeld_charges_e": {"Ge45": -0.02, "Ge52": 0.11}, "gap_eV": {"r²SCAN+rVV10": 1.48, "HSE06-D3(BJ)": 1.89}, "band_edges_from_the_vacuum_eV": {"r²SCAN+rVV10": {"highest_filled": -6.3, "lowest_empty": -4.82}, "HSE06-D3(BJ)": {"highest_filled": -6.59, "lowest_empty": -4.7}}, "dipole_e_Å": -0.9}, {"state": "the arriving gas", "is": "an atom of H", "bonded_neighbours_Å": {"H81": "none"}, "hirshfeld_charges_e": {"H81": 0.0}, "moments_muB": {"molecule": 1.0, "H81": 1.0}}, {"state": "the path's start", "is": "no minimum, but the point from which DFT's free relaxation began, as the potential's search placed it", "energy_eV": -0.06, "lengths_Å": {"Ge52–H81": 4.36, "Ge52–Ge45": 2.45}}, {"state": "the path's end", "is": "a minimum", "energy_eV": -0.97, "lengths_Å": {"Ge52–H81": 1.54, "Ge52–Ge45": 3.48}, "stiff_vibrations_per_cm": [2057], "bonded_neighbours_Å": {"Ge45": "Si53 2.39, Si37 2.40, Si40 2.41", "Ge52": "H81 1.54, Cl76 2.17, Si49 2.43, Ge44 2.47", "H81": "Ge52 1.54"}, "hirshfeld_charges_e": {"Ge45": 0.01, "Ge52": 0.14, "H81": -0.06}, "moments_muB": {"cell": 1.0, "Ge45": 0.54}, "gap_eV": {"r²SCAN+rVV10": 0.62, "HSE06-D3(BJ)": 0.97}, "dipole_e_Å": -0.86}]}, "structures": {"about": "Positions in Å of the reacting groups and the atoms that hold them, with the vacuum along +z. The minima and saddles are r²SCAN+rVV10's. The slab is periodic in its plane, so two bonded atoms may be printed a cell apart.", "the path's start": "Si37 8.28 5.54 12.39; Si40 11.11 2.76 12.57; Ge44 6.84 1.41 13.95; Ge45 9.66 4.23 13.87; Si49 6.04 5.10 15.14; Ge52 7.77 3.33 15.14; Si53 10.55 6.03 15.17; Cl76 8.33 2.86 17.17; H81 6.02 2.69 19.09", "the path's end": "Si37 8.28 5.51 12.41; Si40 11.13 2.77 12.55; Ge44 6.82 1.46 13.99; Ge45 9.70 4.22 13.84; Si49 5.91 5.20 15.19; Ge52 7.04 3.14 15.79; Si53 10.56 6.01 15.17; Cl76 8.90 3.14 16.90; H81 6.05 2.63 16.87"}, "run_times": ["search for the step's paths with the learned potential PET-MAD and D3(BJ) (81 atoms): 1,015 s on 16 vCPUs (AMD EPYC).", "starts for a second search with the learned potential PET-MAD and D3(BJ) (81 atoms): 140 s on 8 vCPUs (AMD EPYC).", "searches for saddles and their ends with a learned potential, and not DFT (81 atoms): 81 s on one shared H100.", "single points on a second search's paths with the learned potential PET-MAD and D3(BJ) (81 atoms): 21 s on 4 vCPUs (AMD EPYC).", "search for the lowest product with the learned potential PET-MAD and D3(BJ) (81 atoms): 241 s on 16 vCPUs (AMD EPYC).", "first guesses at the step's saddles with the learned potential PET-MAD and D3(BJ) (81 atoms): 165 s on 16 vCPUs (AMD EPYC).", "relaxations with a learned potential, and not DFT (81 atoms): 16 s on one shared H100.", "checks of the proposed structures with the learned potential PET-MAD and D3(BJ) (81 atoms): 14 s on 8 vCPUs (Intel Xeon).", "single points of a molecule or a capped cluster in HSE06-D3(BJ), ωB97M-V, r²SCAN+rVV10, in a triple-zeta basis, in PySCF, 2 runs (25 to 26 atoms): 355 to 852 s each on 16 vCPUs (AMD EPYC).", "single points of a molecule or a capped cluster in HSE06-D3(BJ), ωB97M-V, r²SCAN+rVV10, in a triple-zeta basis, in PySCF (1 atoms): 7 s on 8 vCPUs (Intel Xeon)."]}